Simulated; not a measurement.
{"formula": "BaAg3Zn", "space_group": "P6_3/mmc", "property": "Bader charges", "method": {"name": "r²SCAN, with Bader's analysis of the density", "program": "our DFT code", "known_error": "In our tests on over 100 crystals, our DFT code's and VASP's mean charges of an element differed by 0.01 e in the median, and by about 0.3 e at most, in perchlorates, where our DFT code's match a calculation with all the electrons."}, "notes": ["A Bader charge is not an oxidation state: in a salt it's usually smaller, and in an alloy it also counts how the atoms share the space.", "Our own script averages the atoms' charges, and gives any maximum of the density on a bond between two like atoms of a non-metal or metalloid to those atoms.", "Electrons between the atoms, as in an electride, count as an atom's unless the density has a maximum there."], "values": {"mean_charges_e": {"Ba": 1.28, "Ag": -0.47, "Zn": 0.13}, "mean_basin_volumes_Å3": {"Ba": 26.1, "Ag": 25.3, "Zn": 16.4}}, "structure": {"cell": {"a": 6.741, "c": 6.014}, "sites": [["Ba", "2c", "1/3", "2/3", 0.25], ["Ag", "6h", 0.8087, 0.6174, 0.25], ["Zn", "2a", 0, 0, 0]], "relaxed_in": "r²SCAN", "starting_structure": "a calculated one from the Alexandria database"}, "ground_state": {"method": "r²SCAN", "program": "our DFT code", "energy_above_hull_meV_per_atom": 102, "magnetic_order": "none"}, "run_times": {"this_property": ["Our DFT code, r²SCAN single point with Bader charges (10 atoms, 576 k-points): 31 s on 4 vCPUs (Intel Xeon)."]}}